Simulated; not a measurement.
{"formula": "Cu3SbS4", "space_group": "Pmn2_1", "property": "core-level shift in X-ray photoemission", "of": {"line": "Cu 2p", "reference": "copper, in space group 225"}, "method": {"name": "r²SCAN without spin–orbit coupling, with a core electron lifted to the Fermi level on one atom in a supercell of 32 atoms, and the valence electrons relaxed (ΔSCF). Our own script subtracts the reference crystal's result", "program": "VASP 6.6.1", "known_error": "In our tests on 43 lines of metals it missed the measured shifts by 0.3 eV on average, and Pd's and Pt's in intermetallics were about 0.6 too high."}, "notes": ["The sites of Cu are numbered as the structure lists them, and a value without a site is the mean over its atoms.", "A positive shift is a higher binding energy than the reference's. The initial-state part is from the level's depth in the ground state, and the screening part is positive where the hole is screened less well than in the reference. Satellites, vibrations and surfaces are left out.", "The level's depth is from the crystal's own cell, and the screening part from two runs of the supercell with the same settings, with the hole and without. There the hole's atom is a species of its own, and the others may have softer PAW files.", "The reference was calculated at its measured structure.", "The remaining notes are on the crystal's structure and ground state.", "A real form can lie above another if it is made at high pressure or temperature. DFT can also misrank two forms, as r²SCAN puts rutile above anatase, and hcp Co above bcc.", "r²SCAN puts Cu's and Ag's filled d levels too high, so such a compound's gap is typically 0.6 to 1.1 eV too narrow, and can close."], "caution": "The crystal's structure or ground state is in some doubt; see the notes after the results.", "values": {"binding_energy_from_the_fermi_level_eV": 932.5, "binding_energy_shift_eV": -0.2, "initial_state_part_eV": -0.8, "screening_part_eV": 0.6, "binding_energy_from_the_fermi_level_by_site_eV": {"Cu1": 932.49, "Cu2": 932.51}, "binding_energy_shift_by_site_eV": {"Cu1": -0.21, "Cu2": -0.19}, "initial_state_part_by_site_eV": {"Cu1": -0.79, "Cu2": -0.8}, "screening_part_by_site_eV": {"Cu1": 0.58, "Cu2": 0.6}, "counted_from": "the Fermi level", "reference_counted_from": "the Fermi level"}, "structure": {"cell": {"a": 7.551, "b": 6.544, "c": 6.266}, "sites": [["Cu", "2a", 0, 0.1664, 0], ["Cu", "4b", 0.2514, 0.3316, 0.499], ["Sb", "2a", 0, 0.8333, 0.5026], ["S", "2a", 0, 0.1802, 0.6356], ["S", "2a", 0, 0.8324, 0.1145], ["S", "4b", 0.2388, 0.3428, 0.1352]], "relaxed_in": "r²SCAN", "starting_structure": "a calculated one from the Materials Project"}, "ground_state": {"method": "r²SCAN", "program": "our DFT code", "energy_above_hull_meV_per_atom": 21, "magnetic_order": "none"}, "notes_on_the_results": {"notes": ["The remaining notes are on the crystal's structure and ground state.", "Another structure of this formula, a measured one (COD 9011133) in space group I-42m, lies 7 meV per atom below the crystal."]}, "run_times": {"this_property": ["VASP, r²SCAN ground state with its core levels, 2 runs: 18 s (1 atom, 26×26×26 k-mesh) and 4.2 min (16 atoms, 300 k-points) on 16 vCPUs (AMD EPYC).", "VASP, r²SCAN ΔSCF core-level binding energy from a ground state and a core-hole run, 3 runs: from 3.9 min (27 atoms, 4×4×4 k-mesh) to 9.1 min (32 atoms, 36 k-points) on 16 vCPUs, summing to 21 min.", "Together these used 6.8 vCPU-hours.", "Its runs, timed or not, include those on its reference."]}}